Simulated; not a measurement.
{"formula": "Na2LiGaI4", "space_group": "P2/m", "property": "electric field gradients and quadrupole couplings", "method": {"name": "r²SCAN+rVV10", "program": "dft", "known_error": "In our tests on 74 crystals, 83 quadrupole couplings of various elements lay typically 10% from the measured ones, and within 25% four times in five, though small ones can be far off."}, "notes": ["The gradients are for atoms at rest. Vzz is the tensor's principal value of largest size. A coupling is the size of eQVzz/h, for the isotope's tabulated quadrupole moment Q (Stone, IAEA, INDC(NDS)-0833, 2021). A site's number counts its element's sites in the structure's order.", "Spin–orbit coupling is left out, which can move the gradients at and beside I. In our tests it moved some heavy elements' by next to nothing, and Bi's in Bi₂Se₃ by over half.", "The remaining notes are on the crystal's structure and ground state.", "The gap of a halide in r²SCAN+rVV10 is typically 25 to 35% too narrow, by our tests."], "structure": {"cell": {"a": 7.754, "b": 4.479, "c": 7.825, "beta": 109.31}, "sites": [["Na", "1a", 0, 0, 0], ["Na", "1f", 0, 0.5, 0.5], ["Li", "1e", 0.5, 0.5, 0], ["Ga", "1g", 0.5, 0, 0.5], ["I", "2m", 0.2582, 0, 0.7639], ["I", "2n", 0.2508, 0.5, 0.2374]], "relaxed_in": "r²SCAN+rVV10", "starting_structure": "a calculated one from the Alexandria database"}, "values": {"sites": {"Na1": {"Vzz_1e21_V_per_m2": 0.068, "asymmetry": 0.74, "isotope": "23Na", "quadrupole_coupling_size_MHz": 0.172, "highest_NQR_line_MHz": 0.093}, "Na2": {"Vzz_1e21_V_per_m2": -0.07, "asymmetry": 0.16, "isotope": "23Na", "quadrupole_coupling_size_MHz": 0.177, "highest_NQR_line_MHz": 0.089}, "Li": {"Vzz_1e21_V_per_m2": 0.0}, "Ga": {"Vzz_1e21_V_per_m2": -0.24, "asymmetry": 0.75, "isotope": "69Ga", "quadrupole_coupling_size_MHz": 1.0, "highest_NQR_line_MHz": 0.546}, "I1": {"Vzz_1e21_V_per_m2": 1.02, "asymmetry": 0.01, "Vzz_axis": "at 76° to its shortest bond (to Li)", "isotope": "127I", "quadrupole_coupling_size_MHz": 16.9, "highest_NQR_line_MHz": 5.08}, "I2": {"Vzz_1e21_V_per_m2": 1.4, "asymmetry": 0.35, "Vzz_axis": "at 76° to its shortest bond (to Li)", "isotope": "127I", "quadrupole_coupling_size_MHz": 23.2, "highest_NQR_line_MHz": 6.8}}}, "ground_state": {"method": "r²SCAN+rVV10", "program": "dft", "energy_above_hull_meV_per_atom": 58, "magnetic_order": "none"}, "notes_on_the_results": {"notes": ["By Löwdin's projections, I1's p orbital along the axis of Vzz holds 1.82 electrons, and the two across it 1.89 each on average; I2's p orbital along the axis of Vzz holds 1.80 electrons, and the two across it 1.85 each on average. These counts move charge from anions to cations, so they compare only between sites with like neighbours, and to about 0.03 electron. In our tests an imbalance of under 0.2 electron followed the gradient poorly.", "At Li, Vzz is under 0.005 in size, and is counted as zero."]}, "run_times": {"this_property": ["r²SCAN+rVV10 single point with electric field gradients (8 atoms, 144 k-points): 33 s on 4 vCPUs (Intel Xeon).", "r²SCAN+rVV10 single point (8 atoms, 144 k-points): 46 s on 4 vCPUs (Intel Xeon).", "Together these used 5.3 vCPU-minutes."]}}